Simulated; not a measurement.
{"formula": "TiV2", "space_group": "P6_3/mmc", "property": "electric field gradients and quadrupole couplings", "method": {"name": "r²SCAN", "program": "dft", "known_error": "In our tests on 74 crystals, none a known magnet or with a U, 83 quadrupole couplings lay typically 10% from the measured ones, but small ones can be far off, and in four salts with nearly degenerate d orbitals Fe's Mössbauer splittings were mostly 1.6 to 3 times too large."}, "notes": ["The gradients are for atoms at rest. Vzz is the tensor's principal value of largest size. A coupling is the size of eQVzz/h, for the isotope's tabulated quadrupole moment Q (Stone, IAEA, INDC(NDS)-0833, 2021). A site's number counts its element's sites in the structure's order.", "The gradients are those of the magnetic state, whose order, uneven filling of the orbitals or slight distortion can give a site a gradient or an asymmetry that the structure's symmetry forbids. Where it makes a site's atoms differ, the largest is given. An NQR line leaves out the hyperfine field of that order, which would split it.", "The remaining notes are on the crystal's structure and ground state.", "r²SCAN can give a metal moments that are too large, or that the real one lacks, and can choose the wrong order."], "caution": "Some of these results are doubtful; see the notes after them.", "structure": {"cell": {"a": 5.122, "c": 7.87}, "sites": [["Ti", "4f", "1/3", "2/3", 0.0638], ["V", "2a", 0, 0, 0], ["V", "6h", 0.8279, 0.6558, 0.25]], "relaxed_in": "r²SCAN", "starting_structure": "a calculated one from the Open Quantum Materials Database"}, "values": {"sites": {"Ti": {"Vzz_1e21_V_per_m2": -0.26, "asymmetry": 0.0, "isotope": "49Ti", "quadrupole_coupling_size_MHz": 1.57, "highest_NQR_line_MHz": 0.337}, "V1": {"Vzz_1e21_V_per_m2": 6.37, "asymmetry": 0.0, "Vzz_axis": "along c", "isotope": "51V", "quadrupole_coupling_size_MHz": 8.01, "highest_NQR_line_MHz": 1.72}, "V2": {"Vzz_1e21_V_per_m2": 2.79, "asymmetry": 0.97, "Vzz_axis": "along c", "isotope": "51V", "quadrupole_coupling_size_MHz": 3.5, "highest_NQR_line_MHz": 0.675}}}, "ground_state": {"method": "r²SCAN", "program": "dft", "energy_above_hull_meV_per_atom": 95, "magnetic_order": "ferromagnetic"}, "notes_on_the_results": {"notes": ["By Löwdin's projections, V1's d orbitals hold 4.09 electrons, and dxy + dx²−y² − (dxz + dyz)/2 − dz² is −0.21, with z along the axis of Vzz; V2's d orbitals hold 4.09 electrons, and dxy + dx²−y² − (dxz + dyz)/2 − dz² is +0.05, with z along the axis of Vzz. These counts move charge from anions to cations, so they compare only between sites with like neighbours, and to about 0.03 electron. A positive imbalance makes Vzz more positive, but uneven p orbitals, which aren't counted, often outweigh it.", "At Ti, a coarser mesh of k-points may change the gradient by up to a quarter, or by 0.04 × 10²¹ V/m² where it is small.", "Where the asymmetry is near 1, Vzz's sign and axis say little.", "The remaining notes are on the crystal's structure and ground state.", "The crystal lies 95 meV per atom above another structure of this formula, one from Alexandria in space group I4/mmm."]}, "run_times": {"this_property": ["r²SCAN single point with electric field gradients, 2 runs (12 atoms, spin-polarised): 22 s (700 k-points) and 52 s (1,176 k-points) on 16 vCPUs.", "r²SCAN single point (12 atoms, 700 k-points, spin-polarised): 32 s on 16 vCPUs (AMD EPYC).", "Together these used 28 vCPU-minutes."]}}